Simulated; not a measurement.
{"material": "amorphous Al₇₄Si₁₉B₇ oxynitride with 44% N", "family": "silicate glasses and oxynitrides", "design": {"base": "Al", "second": "Si", "second_percent": 19, "third": "B", "third_percent": 7, "fourth": null, "fourth_percent": 0, "nitrogen": 44}, "nominal_atomic_percent": {"Al": 32.07, "B": 3.03, "N": 24.93, "O": 31.73, "Si": 8.23}, "method": "The learned potential PET-MAD-S 1.6 cooled 6 melts of about 98 atoms (starting temperature 3800 to 4200 K) at 100 to 120 K/ps, with its pressure corrected to DFT's, to 45% of their starting temperature, and then to 300 K in a few ps. r²SCAN+rVV10 then relaxed each glass's atoms and volume at 0 K. Springs kept the hot anions from pairing. So fast a quench leaves more disorder than a real glass has, and the composition may really crystallise or unmix. VASP then calculated the cells in r²SCAN+rVV10 at one k-point, without spin. A cell counts as relaxed if no force is over 0.15 eV/Å. A learned potential proposes how the ions follow a strain or a field, and directions in which it slides are pinned. That can leave one cell's modulus a fifth too high. The moduli are Voigt's averages, an upper bound. Neighbours are counted within 1.32 times the cation's usual distance to its three nearest anions, and their means are over the cations. The mean bond length averages each kind of bond's median. The formation energy is from the elements' crystals and molecules, whose runs had their own cutoff and k-meshes, with no correction. The electrons' responses are plain r²SCAN's. The spectrum is of independent electrons on a finer mesh, with the empty bands raised by HSE06's shift. Tauc's line is fitted where α is 30,000 to 200,000 per cm, and no gap is given where it ends well below the cells' lowest transitions. The index is at 633 nm, from ε∞ in a finite field, with that spectrum's dispersion.", "check_against_measurements": {"summary": "Against measurements on dense films and bulk glasses of oxides and oxynitrides, this method's mean error, and its root-mean-square error in a change, were: density 1% low and 5% (45 cases); Young's modulus 18% low and 21% (29 cases); index 1% high and 3% (34 cases); dielectric constant κ 3% low and 37% (76 cases); Tauc gap 13% low and 23% (31 cases, and 1 with no value). Over amorphous materials of all sorts, they were 1% high and 2% for 50 bond lengths, and 1% high and 13% for 53 coordination numbers. No formation energy or thermal conductivity was compared.", "properties": {"density": {"bar": "met", "least_change_taken_as_resolved": "12%"}, "Young's modulus": {"bar": "missed, with an error in a change of 21% (23% among films), against a bar of 11% and 64% for predicting no change", "least_change_taken_as_resolved": "26%"}, "refractive index": {"bar": "missed, with an error in a change of 4.1% among films, against a bar of 3.5% and 19% for predicting no change", "least_change_taken_as_resolved": "7%"}, "dielectric constant κ": {"bar": "missed, with an error in a change of 37% (45% among films), against a bar of 15% and 90% for predicting no change", "least_change_taken_as_resolved": "45%"}, "Tauc gap": {"bar": "missed, with an error in a change of 23%, against a bar of 9% and 39% for predicting no change", "least_change_taken_as_resolved": "26%"}, "mean bond length": {"bar": "missed, with an error in a change of 2.7% among films, against a bar of 2% and 22% for predicting no change", "least_change_taken_as_resolved": "4%"}, "mean coordination number": {"bar": "missed, with an error in a change of 13% (15% among films), against a bar of 10% and 69% for predicting no change", "least_change_taken_as_resolved": "17%"}}}, "density_g_per_cm3": {"mean": 3.0, "standard_error": 0.015, "cells": 6}, "youngs_modulus_gpa": {"mean": 176.372, "standard_error": 3.114, "cells": 5}, "refractive_index": {"mean": 1.838, "standard_error": 0.005, "cells": 4}, "static_dielectric_constant": {"mean": 9.324, "standard_error": 0.205, "cells": 4}, "tauc_gap_ev": {"mean": 4.893, "standard_error": 0.03, "cells": 4}, "mean_coordination": {"mean": 4.118, "standard_error": 0.022, "cells": 6}, "mean_bond_length_angstrom": {"mean": 1.795, "standard_error": 0.002, "cells": 6}, "formation_energy_ev_per_atom": {"mean": -2.239, "standard_error": 0.004, "cells": 6}, "reuss_lower_bound_on_youngs_modulus_gpa": 165.604, "neighbours": {"Al": {"N": {"number": 1.984, "median_distance_angstrom": 1.88}, "O": {"number": 2.277, "median_distance_angstrom": 1.81}}, "B": {"N": {"number": 1.778, "median_distance_angstrom": 1.457}, "O": {"number": 1.167, "median_distance_angstrom": 1.409}}, "N": {"Al": {"number": 2.555, "median_distance_angstrom": 1.88}, "B": {"number": 0.219, "median_distance_angstrom": 1.457}, "Si": {"number": 0.788, "median_distance_angstrom": 1.718}}, "O": {"Al": {"number": 2.301, "median_distance_angstrom": 1.81}, "B": {"number": 0.113, "median_distance_angstrom": 1.409}, "Si": {"number": 0.414, "median_distance_angstrom": 1.666}}, "Si": {"N": {"number": 2.396, "median_distance_angstrom": 1.718}, "O": {"number": 1.604, "median_distance_angstrom": 1.666}}}, "spectrum": {"note": "Near and below the gap it includes the defect states that so fast a quench leaves.", "photon_energy_ev": [3.9, 4.4, 4.9, 5.4, 5.9, 6.4, 6.9, 7.4, 7.9], "epsilon_2": [0.003, 0.033, 0.057, 0.186, 0.368, 0.626, 1.15, 1.555, 2.01]}, "notes_on_the_results": {"remarks": ["Cell 4 gave no elastic constants. They came out unstable, which this method's noise can cause.", "HSE06's highest filled and lowest empty levels at Γ, which may be a defect's, lie 3.90, 4.19, 4.01, 4.27 eV apart in the cells. It puts the six levels on each side of the gap 0.90 eV further apart, on average, than r²SCAN does.", "Tauc's line is fitted to the cells' mean r²SCAN spectrum of independent electrons, raised by that much, where α is 30,000 to 200,000 cm⁻¹. α first reaches 10,000 cm⁻¹ at 5.05 eV and 100,000 cm⁻¹ at 6.45 eV.", "The cells' own indices are 1.832, 1.831, 1.853, 1.834, and those cells' mean density is 3.007 g/cm³."]}, "run_times": ["melt and quench on the learned potential PET-MAD-S 1.6 (with VASP's single points, to correct its pressure), 6 runs (97 to 99 atoms): 5,435 to 9,953 s each on 4 vCPUs (AMD EPYC).", "r²SCAN+rVV10 relaxation in VASP, 6 runs (97 to 99 atoms): 179 to 467 s each on 16 vCPUs (AMD EPYC, Intel Xeon).", "r²SCAN response to a field in VASP, 4 runs (97 to 99 atoms): 398 to 755 s each on 16 vCPUs (AMD EPYC, Intel Xeon).", "r²SCAN+rVV10 force constants in VASP, 4 runs (97 to 99 atoms): 322 to 614 s each on 16 vCPUs (AMD EPYC, Intel Xeon).", "r²SCAN+rVV10 elastic constants in VASP, 5 runs (97 to 99 atoms): 405 to 591 s each on 16 vCPUs (AMD EPYC, Intel Xeon).", "HSE06 levels in VASP, 4 runs (97 to 99 atoms): 66 to 97 s each on 16 vCPUs (AMD EPYC, Intel Xeon).", "r²SCAN optical spectrum in VASP, 4 runs (97 to 99 atoms): 244 to 418 s each on 16 vCPUs (AMD EPYC, Intel Xeon).", "r²SCAN+rVV10 elastic constants in VASP, with no result: 566 s on 16 vCPUs (AMD EPYC)."]}